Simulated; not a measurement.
{"formula": "Cr2CoIr", "space_group": "I4/mmm", "property": "optical response and colour of a metal", "method": {"name": "r²SCAN", "program": "dft", "known_error": "In our tests on 21 metals, its reflectance near 633 nm missed the measured one by 4 percentage points in the median, but by 19 to 28 in copper, TiN and AuAl₂, and in an earlier test by 38 in VN."}, "notes": ["The spectrum is that of independent particles, without local fields or spin–orbit coupling. The free electrons' damping isn't calculated, but taken as 0.1 eV. The transitions between bands are smeared by 0.1 eV, and their lifetimes, which would smooth peaks and dips, are left out.", "A reflectance is a flat surface's at normal incidence, and the colour is that of its mirror reflection in daylight. They and ε are means over polarisations. The film is free-standing and has that mean ε, and the sunlight is AM1.5G. The sphere is far smaller than the wavelength, and a value for a range is a mean over photon energy. The dip is the lowest clear local minimum from 390 to 750 nm, and its place is only rough.", "These are the figures of the magnetic order that is given, and can change much with that order. The plasma energy and colour can be far off if the moments are false. Its magnetic order, with its orbitals, has less symmetry than the structure, and so adds to any difference between polarisations. Domains, or warmth, would average that part out.", "The lowest plasmon is taken as the first energy at which ε₁ rises through zero with an ε₂ under 2, or under 5 if that zero is sharp. The strongest peak of energy loss can lie far higher. Over 8 eV ε₁ often grazes zero, so the plasmon can be many eV wide, and another zero could have counted. Its energy hasn't been tested against measurement.", "The remaining notes are on the crystal's structure and ground state.", "r²SCAN puts the magnetic metals Cr, Fe and Co too low in energy beside many of their compounds, so one that has been made can seem unstable, most of all where that element is among its competing phases.", "r²SCAN can give a metal moments that are too large, or that the real one lacks, and can choose the wrong order.", "r²SCAN's large moments on Cr made several metals' volumes over 5% too large in our tests."], "caution": "The crystal's structure or ground state is in some doubt; see the notes after the results.", "values": {"unscreened_plasma_energy_of_free_electrons_eV": 3.88, "polarisation_of_plasmon_and_onset": "across c", "lowest_plasmon_eV": 11.7, "interband_onset_eV": null, "reflectance_percent": {"450 nm": 58, "550 nm": 62, "633 nm": 58, "650 nm": 58}, "permittivity_at_633_nm": {"ε1": 5.2, "ε2": 31}, "dip_in_reflectance": {"wavelength_nm": 480, "reflectance_percent": 57}, "interband_ε2": {"0.5 eV": 96, "0.75 eV": 66, "1 eV": 58, "1.25 eV": 40, "1.5 eV": 31, "2 eV": 32, "3 eV": 28, "5 eV": 8.3}, "colour_CIELAB": {"L*": 82, "a*": -1, "b*": 1, "C*": 2}, "sunlight_absorbed_by_an_opaque_piece_percent": 36, "daylight_through_a_10_nm_film_percent": 13, "width_of_hyperbolic_range_eV": null, "absorption_of_a_small_sphere_in_water_um2_per_um3": {"400 to 700 nm": 8.9, "700 to 1350 nm": 3.9}, "mean_interband_ε2_from_800_to_2500_nm": 55}, "structure": {"cell": {"a": 3.652, "c": 7.689}, "sites": [["Cr", "4d", 0, 0.5, 0.25], ["Co", "2a", 0, 0, 0], ["Ir", "2b", 0, 0, 0.5]], "relaxed_in": "r²SCAN", "starting_structure": "a calculated one from the Alexandria database"}, "ground_state": {"method": "r²SCAN", "program": "dft", "energy_above_hull_meV_per_atom": 102, "magnetic_order": "antiferromagnetic"}, "notes_on_the_results": {"notes": ["The free electrons' plasma energy is 3.88 eV (4.4 across c and 2.7 along c). The plasmon is given for light polarised across c, where the crystal conducts best. That polarisation's ε₁ first rises through zero at 1.42 eV, but with an ε₂ of 32 that is too damped to count as a plasmon. The lowest zero that is sharp, or has little loss, is the plasmon at 11.70 eV.", "For light polarised across c, the ε₂ of the transitions between bands is already over 1 at 0.3 eV, the lowest energy that is looked at, so no onset is given. A clear window, in which it stays under 1 just above the plasmon, is looked for only where the plasmon lies under 5 eV.", "At 633 nm, depending on the polarisation, it reflects 59% across c and 57% along c, a contrast of 3 points by the unrounded values.", "The absorption of a small sphere of it in water has no strong, clear peak between 0.5 and 5 eV, but rises to 59 μm² per μm³ by 5 eV. The sphere's plasmon needs ε₁ near −3.5 and a small ε₂.", "From 2.17 eV to 2.61 eV, ε₁ is negative for one polarisation and positive for another, and that is the widest of several such stretches. But to count as hyperbolic it has to be larger in size than ε₂ in both, and no such range is 0.05 eV wide. Within that stretch it comes nearest at 2.51 eV, where ε is 0.03 + 27i across c and −0.24 + 23i along c.", "The order of its spins splits polarisations that the structure makes alike, so its contrast between polarisations and any hyperbolic range may owe something to that order, and aren't given as values.", "The remaining notes are on the crystal's structure and ground state.", "In its magnetic order, a distortion strains the crystal by up to 2.2% and shifts atoms by up to 0.02 Å, which is averaged out in the structure that is given."]}, "run_times": {"this_property": ["r²SCAN single point with independent-particle optics (8 atoms, 880 k-points, 440-point k-mesh for the optics, 138 bands, k·p interpolation between the k-points, spin-polarised): 78 s on 16 vCPUs (AMD EPYC)."]}}